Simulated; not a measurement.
{"formula": "Nb5Mo4Pt", "space_group": "P4/mmm", "property": "plasma frequency and Fermi velocity", "method": {"name": "r²SCAN", "program": "The DFT code and BoltzTraP2 26.3.1", "known_error": "In our tests on 28 metals, its plasma frequencies missed the measured ones by 13% in the median and were mostly too high, most of all in the magnets Fe and FeSn, at 1.7 and 2.6 times the measured."}, "notes": ["BoltzTraP2 interpolated the bands from 304 irreducible k-points. The sums over the Fermi surface are at 300 K, without spin–orbit coupling. The plasma frequency is Drude's, unscreened. All electrons are taken to have one mean free path λ, which isn't calculated. Correlations that make electrons heavier are left out."], "values": {"plasma_frequency_eV": 4.59, "rms_fermi_velocity_1e5_m_per_s": 4.24, "resistivity_times_mean_free_path_1e-16_ohm_m2": 11.8, "lowest_plasma_frequency_eV": 4.41, "highest_plasma_frequency_eV": 4.68, "resistivity_times_mean_free_path_along_best_axis_1e-16_ohm_m2": 10.7, "resistivity_times_mean_free_path_along_worst_axis_1e-16_ohm_m2": 14.9}, "structure": {"cell": {"a": 3.243, "c": 15.918}, "sites": [["Nb", "1a", 0, 0, 0], ["Nb", "2g", 0, 0, 0.2009], ["Nb", "2g", 0, 0, 0.3971], ["Mo", "2h", 0.5, 0.5, 0.1004], ["Mo", "2h", 0.5, 0.5, 0.3031], ["Pt", "1d", 0.5, 0.5, 0.5]], "relaxed_in": "r²SCAN", "starting_structure": "a calculated one from the Alexandria database"}, "ground_state": {"method": "r²SCAN", "program": "dft", "energy_above_hull_meV_per_atom": 47, "magnetic_order": "none"}, "notes_on_the_results": {"notes": ["The plasma frequency is 4.68 eV in the ab plane and 4.41 along c, with a root mean square of 4.59. On their own k-mesh, these sums have 0.75 states per eV and atom at the Fermi level.", "The resistivity times λ is 10.7 × 10⁻¹⁶ Ω m² in the ab plane and 14.9 along c, with a harmonic mean of 11.8."]}, "run_times": {"this_property": ["r²SCAN single point with band energies (10 atoms, 288 k-points, bands at 56 k-points): 19 s on 4 vCPUs (AMD EPYC).", "r²SCAN single point with band energies, 4 runs (10 atoms, 288 k-points): from 9 s (bands at 128 k-points) to 20 s (bands at 320 k-points) on 16 vCPUs (AMD EPYC), summing to 59 s.", "BoltzTraP2, band interpolation and Boltzmann transport, 3 runs (10 atoms, 13 bands): from 7 s (56 irreducible k-points) to 9 s (304 irreducible k-points) on 4 vCPUs (AMD EPYC), summing to 24 s.", "Together these used 19 vCPU-minutes."]}}